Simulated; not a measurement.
{"material": "amorphous SiO₂/largely crystalline HfO₂ with an oxide layer of 75% Nb and 25% Ga", "family": "dipole layers between amorphous silica and largely crystalline hafnia", "design": {"dopant": "Ga", "codopant": "Nb", "share": 75}, "added_cations_1e14_per_cm2": {"Ga": 1.81, "Nb": 5.44}, "method": "Learned potentials made this structure. NEP89 quenched the two films, and PET-MAD relaxed them, and then, with every mass set to 25 u, melted the middle of the stack at 5000 K, held it at 3200 K for 4.5 ps, cooled it to 1400 K in 9 ps and then to 100 K, and relaxed it. r²SCAN at 500 eV (PAW, Γ point, dipole correction) then relaxed it for up to 12 steps, towards 0.12 eV/Å. Atoms tagged 0 stayed where the potentials put them, and those tagged 2 moved as one body. The undoped stacks' and crystalline oxides' values were calculated beforehand in the DFT code, with the same PAW files. A threshold shift is the vacuum step of a blank, which is the same stack with a layer of HfO₂, less this stack's.", "check_against_measurements": "This method missed its check: for six elements, differences between mean shifts were 0.32 V off, where 0.25 was allowed and predicting no change gives 0.44. That supports a large change's direction, and not its size. The other quantities are unchecked. No measured shift was compared for Ga. No measured shift was compared for Nb.", "limits": "There is no silicon channel, gate metal or fixed charge, and the layer was put at the interface by hand. The potentials have no explicit long-range electrostatics. PET-MAD's energies favour large dipoles more than r²SCAN's do, so it probably exaggerates differences between layers. The slab's free faces can set its gap. The melt's height is fixed by an assumed volume for each oxide, which the added thickness mostly repeats.", "note": "This is one small glass. Its step scatters from glass to glass by 0.6 to 1.2 V, depending on the layer, so only the mean of many is a prediction. A state's shares are as the DFT code divides it among the atoms, and another division would give other shares.", "zero_of_the_shifts": "The blank only adds HfO₂ to HfO₂, which should shift nothing, yet its vacuum step lies 0.26 ± 0.05 V from that of the stack with no layer, for an unknown cause. So the zero of these shifts is unsure by about that much, and those from the blank were mostly more negative than the measured ones. This layer's mean shift is negative from the blank and positive from the stack with no layer, so the calculation doesn't show which way it moves a threshold.", "threshold_shift_of_all_cells_V": {"mean": -0.053, "standard_error": 0.064, "cells": 125, "mean_from_the_stack_with_no_layer": 0.201}, "r2SCAN": {"vacuum_step_hafnia_less_silica_eV": -0.617, "slab_gap_eV": 2.892, "highest_filled_state_shares": {"O": 0.96, "Si": 0.0, "Hf": 0.04, "Ga": 0.0, "Nb": 0.0}, "lowest_empty_state_shares": {"O": 0.33, "Si": 0.02, "Hf": 0.01, "Ga": 0.01, "Nb": 0.63}, "threshold_shift_V": -0.554, "largest_force_left_eV_per_angstrom": 0.109, "dopants": {"Ga": {"effective_coordination_number": 3.84, "oxygen_bond_angstrom": 1.853, "share_of_its_oxygens_on_Si": 0.62, "share_of_its_oxygens_on_Hf": 0.25}, "Nb": {"effective_coordination_number": 4.57, "oxygen_bond_angstrom": 1.919, "share_of_its_oxygens_on_Si": 0.17, "share_of_its_oxygens_on_Hf": 0.62}}, "Si_O_Si_bridges": 42, "oxygens_on_one_Si": 12, "O_O_bonds": 0}, "structure_from_the_learned_potentials": {"cell_angstrom": [10.5, 10.5, 29.0], "elements": "O O O O O Si Si O O O O O O O Si O O Si O O O Si Si Si Si O O Si O O O Si O Si O O O O O O O Si O O O Si O Si O O Si Si O O Si O Si O O Si Si O O O Si O Si O O Si O Si Hf Hf Hf Hf Hf O O O O Hf O O Hf O Hf Hf Hf O O O O Hf O Hf O O O O O O O O O O O O O O O Hf Hf O Hf O Hf O O O Hf O Hf O O O O Hf O Hf O Hf Hf Hf O O O O O O O O O Hf O O Ga O O O O O Nb Nb O O O O Ga Nb O O O O Nb O O Nb Nb O", "tags": "11101111001111100001111010001011000001101101100001000001001011000110000121212121212221212211122211122221221121121221221211112211111121221221221111111111111111111111111111", "positions_angstrom": [[5.267, 7.094, 11.656], [2.567, 7.397, 10.076], [1.917, 4.964, 9.939], [6.349, 4.383, 5.548], [7.073, 8.83, 9.267], [1.803, 6.26, 10.926], [2.88, 2.222, 10.898], [3.247, 3.52, 11.729], [3.03, 7.819, 5.901], [0.044, 4.913, 8.279], [10.3, 0.39, 9.622], [5.602, 2.22, 12.196], [8.204, 9.557, 11.82], [6.224, 4.799, 11.287], [2.994, 9.905, 11.863], [4.617, 9.996, 6.069], [5.6, 1.878, 5.555], [1.66, 4.864, 8.335], [2.139, 3.711, 7.303], [0.432, 6.845, 11.532], [7.772, 7.059, 11.108], [6.562, 3.204, 11.318], [2.464, 8.719, 9.184], [7.954, 4.515, 5.813], [6.398, 6.295, 10.714], [3.749, 8.804, 8.25], [10.024, 2.492, 7.234], [2.183, 3.877, 5.682], [6.485, 2.755, 9.766], [4.959, 3.397, 7.628], [6.591, 0.275, 14.01], [0.354, 4.857, 14.417], [3.728, 3.622, 5.252], [8.817, 10.15, 5.949], [9.662, 0.844, 5.217], [1.021, 2.878, 5.087], [1.15, 9.013, 8.247], [3.185, 3.492, 16.548], [6.244, 6.442, 9.095], [2.187, 6.271, 7.74], [10.228, 4.4, 15.84], [9.331, 2.726, 12.814], [5.723, 0.973, 8.027], [9.543, 8.468, 9.735], [2.553, 9.872, 10.316], [6.803, 7.678, 8.1], [1.872, 5.429, 5.274], [10.202, 9.527, 8.731], [5.679, 7.827, 6.931], [2.77, 1.032, 12.111], [5.149, 3.364, 6.0], [10.038, 2.383, 5.606], [9.385, 9.998, 7.45], [8.171, 4.303, 7.428], [5.798, 0.552, 6.445], [4.004, 1.958, 9.754], [9.48, 3.697, 8.176], [8.848, 3.365, 5.066], [7.988, 3.048, 11.998], [4.233, 8.568, 6.736], [8.131, 8.556, 10.542], [9.432, 2.958, 9.61], [7.244, 10.468, 6.066], [8.555, 5.945, 5.296], [9.135, 7.288, 6.016], [1.532, 2.284, 10.001], [5.263, 2.301, 8.809], [8.223, 7.359, 7.374], [0.26, 7.228, 6.193], [1.817, 6.752, 6.229], [8.934, 8.699, 5.214], [10.488, 1.86, 10.215], [0.946, 1.374, 23.497], [4.92, 4.655, 19.877], [3.54, 3.124, 22.412], [10.208, 8.409, 19.646], [8.789, 6.624, 22.389], [8.5, 4.996, 18.318], [2.424, 4.873, 22.117], [8.906, 6.799, 20.129], [7.669, 4.875, 22.104], [0.732, 3.261, 17.073], [4.911, 3.128, 23.886], [7.353, 10.118, 23.922], [6.205, 1.372, 23.508], [6.592, 8.762, 18.912], [3.541, 6.626, 22.41], [7.531, 3.132, 17.898], [8.787, 10.124, 22.388], [2.098, 3.122, 23.933], [1.415, 1.608, 15.98], [0.909, 6.708, 20.075], [1.378, 2.251, 18.888], [6.206, 4.874, 23.506], [10.155, 3.124, 23.864], [0.95, 4.871, 23.499], [4.43, 5.404, 14.132], [9.548, 2.471, 17.771], [3.608, 2.968, 20.258], [4.95, 1.38, 21.927], [4.951, 8.374, 21.925], [7.354, 6.624, 23.92], [2.096, 6.624, 23.926], [6.046, 6.424, 19.81], [7.67, 8.373, 22.101], [10.198, 1.377, 21.907], [9.333, 3.131, 20.242], [1.026, 4.862, 18.354], [10.198, 8.378, 21.909], [6.146, 6.409, 16.923], [9.913, 4.155, 13.268], [6.207, 8.371, 23.504], [10.435, 9.078, 16.505], [7.354, 3.125, 23.922], [0.95, 8.375, 23.497], [7.227, 1.037, 17.851], [3.539, 10.127, 22.409], [4.91, 10.127, 23.881], [3.577, 6.662, 20.28], [2.095, 10.124, 23.93], [2.302, 6.553, 18.575], [0.781, 7.846, 17.897], [7.432, 6.728, 18.404], [3.915, 10.131, 20.261], [10.156, 6.625, 23.863], [4.91, 6.626, 23.886], [3.633, 8.298, 18.237], [4.871, 8.29, 19.846], [9.117, 10.081, 20.244], [4.748, 5.09, 16.368], [3.965, 0.176, 15.004], [10.045, 5.036, 19.76], [8.787, 3.125, 22.389], [10.154, 1.243, 19.547], [2.422, 1.376, 22.114], [10.198, 4.872, 21.911], [6.174, 3.688, 16.578], [2.425, 8.378, 22.116], [4.948, 4.879, 21.926], [1.352, 0.053, 19.992], [10.154, 10.13, 23.863], [7.669, 1.373, 22.111], [8.752, 8.231, 17.78], [8.575, 10.231, 13.722], [4.529, 8.064, 14.534], [2.695, 5.993, 12.289], [3.317, 3.94, 13.462], [2.413, 8.62, 12.741], [3.93, 5.191, 18.236], [3.188, 6.742, 16.348], [1.991, 9.236, 16.03], [8.442, 9.722, 15.764], [4.097, 7.02, 13.088], [2.869, 1.2, 19.612], [9.071, 1.602, 13.953], [0.448, 6.474, 14.383], [3.571, 0.99, 17.85], [4.575, 9.855, 12.268], [0.622, 7.771, 13.118], [5.001, 0.86, 13.436], [10.291, 1.886, 11.809], [6.384, 3.49, 19.422], [10.256, 9.112, 14.058], [1.786, 4.13, 14.348], [3.22, 1.69, 16.057], [5.579, 9.446, 16.606], [4.145, 2.488, 14.357], [3.676, 8.569, 16.264], [7.209, 9.79, 17.322], [10.272, 10.355, 17.907]]}, "structure_after_r2SCAN": {"cell_angstrom": [10.5, 10.5, 29.0], "elements": "O O O O O Si Si O O O O O O O Si O O Si O O O Si Si Si Si O O Si O O O Si O Si O O O O O O O Si O O O Si O Si O O Si Si O O Si O Si O O Si Si O O O Si O Si O O Si O Si Hf Hf Hf Hf Hf O O O O Hf O O Hf O Hf Hf Hf O O O O Hf O Hf O O O O O O O O O O O O O O O Hf Hf O Hf O Hf O O O Hf O Hf O O O O Hf O Hf O Hf Hf Hf O O O O O O O O O Hf O O Ga O O O O O Nb Nb O O O O Ga Nb O O O O Nb O O Nb Nb O", "tags": "11101111001111100001111010001011000001101101100001000001001011000110000121212121212221212211122211122221221121121221221211112211111121221221221111111111111111111111111111", "positions_angstrom": [[5.19, 7.1, 11.468], [2.592, 7.391, 10.057], [1.921, 4.963, 9.932], [6.349, 4.383, 5.548], [7.048, 8.838, 9.251], [1.803, 6.267, 10.907], [2.877, 2.238, 10.9], [3.119, 3.54, 11.76], [3.03, 7.819, 5.901], [0.044, 4.913, 8.279], [10.293, 0.373, 9.622], [5.626, 2.296, 12.069], [8.254, 9.617, 11.739], [6.245, 4.832, 11.229], [3.086, 9.928, 11.785], [4.617, 9.996, 6.069], [5.6, 1.878, 5.555], [1.66, 4.864, 8.335], [2.139, 3.711, 7.303], [0.432, 6.917, 11.444], [7.746, 7.096, 11.1], [6.625, 3.258, 11.25], [2.462, 8.714, 9.174], [7.954, 4.515, 5.813], [6.4, 6.316, 10.654], [3.749, 8.804, 8.25], [10.024, 2.492, 7.234], [2.183, 3.877, 5.682], [6.551, 2.786, 9.701], [4.959, 3.397, 7.628], [6.743, 0.386, 13.814], [0.338, 4.984, 14.305], [3.728, 3.622, 5.252], [8.817, 10.15, 5.949], [9.662, 0.844, 5.217], [1.021, 2.878, 5.087], [1.15, 9.013, 8.247], [3.389, 3.428, 16.368], [6.279, 6.414, 9.039], [2.187, 6.271, 7.74], [10.09, 4.453, 15.63], [9.388, 2.822, 12.77], [5.723, 0.973, 8.027], [9.526, 8.444, 9.691], [2.549, 9.888, 10.276], [6.803, 7.678, 8.1], [1.872, 5.429, 5.274], [10.202, 9.527, 8.731], [5.679, 7.827, 6.931], [2.815, 1.028, 12.081], [5.149, 3.364, 6.0], [10.038, 2.383, 5.606], [9.385, 9.998, 7.45], [8.171, 4.303, 7.428], [5.798, 0.552, 6.445], [4.023, 2.032, 9.764], [9.48, 3.697, 8.176], [8.848, 3.365, 5.066], [8.033, 3.159, 11.979], [4.233, 8.568, 6.736], [8.127, 8.579, 10.512], [9.446, 2.954, 9.609], [7.244, 10.468, 6.066], [8.555, 5.945, 5.296], [9.135, 7.288, 6.016], [1.521, 2.266, 10.013], [5.287, 2.314, 8.806], [8.223, 7.359, 7.374], [0.26, 7.228, 6.193], [1.817, 6.752, 6.229], [8.934, 8.699, 5.214], [10.482, 1.838, 10.206], [1.102, 1.416, 23.163], [5.056, 4.692, 19.544], [3.697, 3.166, 22.078], [10.374, 8.483, 19.348], [8.945, 6.666, 22.055], [8.671, 5.073, 18.014], [2.58, 4.915, 21.783], [9.075, 6.848, 19.821], [7.825, 4.917, 21.77], [0.904, 3.357, 16.67], [5.067, 3.17, 23.552], [7.51, 10.16, 23.588], [6.362, 1.414, 23.174], [6.77, 8.817, 18.667], [3.698, 6.668, 22.076], [7.742, 3.216, 17.549], [8.943, 10.166, 22.054], [2.254, 3.164, 23.599], [1.529, 1.632, 15.662], [1.074, 6.737, 19.76], [1.546, 2.278, 18.525], [6.362, 4.916, 23.172], [10.312, 3.166, 23.53], [1.106, 4.913, 23.165], [4.531, 5.368, 13.948], [9.747, 2.54, 17.442], [3.75, 3.023, 19.922], [5.107, 1.422, 21.593], [5.107, 8.416, 21.591], [7.511, 6.666, 23.586], [2.252, 6.666, 23.592], [6.185, 6.468, 19.484], [7.826, 8.415, 21.767], [10.354, 1.419, 21.573], [9.471, 3.182, 19.899], [1.188, 4.921, 17.992], [10.355, 8.42, 21.575], [6.333, 6.492, 16.628], [10.137, 4.232, 13.023], [6.363, 8.413, 23.17], [10.596, 9.133, 16.209], [7.51, 3.167, 23.588], [1.106, 8.417, 23.163], [7.424, 1.125, 17.603], [3.695, 10.169, 22.075], [5.066, 10.169, 23.547], [3.724, 6.705, 19.953], [2.251, 10.167, 23.596], [2.441, 6.607, 18.262], [0.95, 7.918, 17.607], [7.604, 6.798, 18.135], [4.036, 10.144, 19.948], [10.313, 6.667, 23.529], [5.066, 6.668, 23.551], [3.807, 8.329, 17.916], [5.026, 8.321, 19.534], [9.261, 10.133, 19.899], [4.983, 5.15, 16.093], [4.12, 0.135, 14.808], [10.207, 5.083, 19.42], [8.943, 3.167, 22.055], [10.298, 1.313, 19.186], [2.579, 1.418, 21.78], [10.354, 4.914, 21.577], [6.424, 3.774, 16.2], [2.581, 8.42, 21.782], [5.105, 4.921, 21.592], [1.472, 0.082, 19.695], [10.31, 10.172, 23.529], [7.826, 1.415, 21.777], [8.921, 8.296, 17.503], [8.736, 10.413, 13.576], [4.815, 8.107, 14.269], [2.629, 6.006, 12.307], [3.286, 3.963, 13.478], [2.546, 8.639, 12.675], [4.093, 5.278, 17.895], [3.373, 6.84, 15.953], [2.154, 9.298, 15.762], [8.583, 9.779, 15.508], [4.14, 7.025, 12.981], [2.984, 1.221, 19.344], [9.134, 1.811, 14.003], [0.411, 6.597, 14.278], [3.722, 0.898, 17.615], [4.69, 9.92, 12.063], [0.708, 7.86, 12.995], [5.113, 0.887, 13.272], [10.214, 1.79, 11.798], [6.542, 3.594, 19.042], [10.435, 9.281, 13.859], [1.81, 4.281, 14.515], [3.326, 1.648, 15.874], [5.786, 9.528, 16.366], [4.192, 2.467, 14.195], [3.862, 8.666, 15.986], [7.396, 9.866, 17.108], [10.426, 10.428, 17.583]]}, "run_times": ["melt and quench of 2 cells with the learned potential PET-MAD, 64 runs (170 atoms): 2,083 to 6,668 s each on 4 vCPUs (AMD EPYC, Intel Xeon).", "r²SCAN relaxation, 128 runs (170 atoms): 102 to 1,479 s each on 16 vCPUs (AMD EPYC, Intel Xeon).", "HSE06 single point, 4 runs (170 atoms): 487 to 857 s each on 16 vCPUs (AMD EPYC, Intel Xeon)."]}